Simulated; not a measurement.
{"formula": "Ba2CaB2S6", "space_group": "C2/m", "property": "band gap under pressure", "method": {"name": "r²SCAN, from cells of slightly less and more volume with the shape and atoms relaxed, at 0 K", "program": "dft", "known_error": "In our tests of r²SCAN on nine mostly stiff crystals without moments, the gap's dE/d ln V was on average 1.0 eV from the measured one and its dE/dP 7 meV per GPa, though a soft crystal's error per GPa can be many times that."}, "notes": ["The remaining notes are on the crystal's structure and ground state.", "The gap in r²SCAN is typically 20 to 30% too narrow, by our tests."], "caution": "Some of these results are doubtful; see the notes after them.", "structure": {"cell": {"a": 11.569, "b": 6.582, "c": 8.014, "beta": 119.38}, "sites": [["Ba", "4i", 0.2086, 0, 0.7064], ["Ca", "2a", 0, 0, 0], ["B", "4i", 0.4525, 0, 0.2498], ["S", "4i", 0.2747, 0, 0.1555], ["S", "8j", 0.0442, 0.2624, 0.2982]], "relaxed_in": "r²SCAN", "starting_structure": "a calculated one from the Open Quantum Materials Database"}, "values": {"gap_slope_with_pressure_meV_per_GPa": -16.1, "gap_slope_with_log_volume_eV": 0.65, "least_direct_gap_slope_with_log_volume_eV": 0.9, "hydrostatic_bulk_modulus_GPa": 40.5}, "ground_state": {"method": "r²SCAN", "program": "dft", "energy_above_hull_meV_per_atom": 31, "band_gap_eV": 2.54, "magnetic_order": "none"}, "notes_on_the_results": {"notes": ["With 2% less and more volume (steps of 0.02 in ln V), and the shape and atoms relaxed, the pressure changes by +0.85 and −0.77 GPa, which is a bulk modulus of 40.5 GPa. Each 1% of volume changes a by 0.21%, b by 0.19% and c by 0.50%, and the angles too.", "The r²SCAN gap changes by −14 meV when squeezed and by +12 meV when stretched, so dE/d ln V is 0.65 eV and dE/dP is −16.1 meV per GPa.", "The least direct gap changes by −20 meV when squeezed and by +16 meV when stretched, so its dE/d ln V is 0.90 eV and its dE/dP is −22.2 meV per GPa.", "A slope of under 1 eV in the volume is within the method's error, so even its sign is unsure."]}, "run_times": {"this_property": ["r²SCAN relaxation in a fixed cell, 7 runs (11 atoms, 144 k-points): from 8 s (3 steps) to 15 s (4 steps) on 16 vCPUs (AMD EPYC), summing to 84 s.", "r²SCAN single point with band energies, 3 runs (11 atoms, 36 k-points, bands at 54 k-points): 13 to 14 s each on 4 vCPUs (AMD EPYC), summing to 41 s.", "Together these used 25 vCPU-minutes."]}}